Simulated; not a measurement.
{"formula": "NbIr", "space_group": "P2_1/m", "property": "Mössbauer parameters", "of": {"nucleus": "193Ir"}, "method": {"name": "r²SCAN", "program": "dft", "known_error": "These runs use's own PAW data, which differ from the ground state's."}, "notes": ["Spin–orbit coupling is left out, which can move the gradients at and beside Ir. In our tests it moved some heavy elements' by next to nothing, and Bi's in Bi₂Se₃ by over half.", "Where the asymmetry is near 1, the signs and Vzz's axis say little."], "structure": {"cell": {"a": 2.84, "b": 4.621, "c": 4.928, "beta": 96.28}, "sites": [["Nb", "2e", 0.0892, 0.25, 0.3117], ["Ir", "2e", 0.4769, 0.25, 0.8199]], "relaxed_in": "r²SCAN", "starting_structure": "a calculated one from the Alexandria database"}, "values": {"sites": {"Ir": {"isomer_shift_mm_per_s": 1.29, "quadrupole_splitting_mm_per_s": 1.33, "Vzz_1e21_V_per_m2": 7.7, "asymmetry": 0.89, "Vzz_axis": "towards a neighbouring Nb"}}}, "ground_state": {"method": "r²SCAN", "program": "dft", "energy_above_hull_meV_per_atom": 0, "magnetic_order": "none"}, "notes_on_the_results": {"notes": ["The parameters are for atoms at rest. Velocities are for the γ ray of 73 keV. The splitting has the sign of eQVzz, for the ground level's tabulated quadrupole moment Q of +751 mb (Stone, IAEA, INDC(NDS)-0833, 2021).", "By Löwdin's projections in the DFT code, Ir's d orbitals hold 7.89 electrons, and dxy + dx²−y² − (dxz + dyz)/2 − dz² is 0.00, with z along the axis of Vzz. These counts move charge from anions to cations, so they compare only between sites with like neighbours, and to about 0.03 electron. A positive imbalance makes Vzz more positive, but uneven p orbitals, which aren't counted, often outweigh it.", "The isomer shift is against Ir metal, from the density at the nucleus by a straight line that is fitted to the measured shifts of 7 sites. So few sites make the known error itself unsure, and five of them are complex ions, which we calculated in salts of our own choice."]}, "run_times": {"this_property": ["r²SCAN single point with electric field gradients (4 atoms, 14,976 k-points): 79 s on 16 vCPUs (Intel Xeon).", "r²SCAN single point with electric field gradients on a coarser k-mesh as a check (4 atoms, 6,292 k-points): 72 s on 4 vCPUs (Intel Xeon).", "r²SCAN single point (4 atoms, 3,360 k-points): 24 s on 16 vCPUs (Intel Xeon).", "Together these used 32 vCPU-minutes."]}}